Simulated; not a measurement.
{"formula": "MoSeS", "space_group": "R3m", "property": "spin–orbit splittings at the band edges", "method": {"name": "r²SCAN with spin–orbit coupling", "program": "dft", "known_error": "In our tests on 11 semiconductors with no atom heavier than tellurium, r²SCAN's split-off energies were typically 5% under the measured ones (in Carrier and Wei, arXiv:cond-mat/0403409), while its gaps are usually too narrow, and its spin splittings have had only one test against measurement (Sakano et al., arXiv:1205.3005)."}, "notes": ["The bands, and so the gap, were made self-consistent with spin–orbit coupling, with no atom moved.", "Coordinates of k are in the reciprocal axes of the conventional cell."], "caution": "The crystal's structure or ground state is in some doubt; see the notes after the results.", "structure": {"cell": {"a": 3.24, "c": 19.014}, "sites": [["Mo", "3a", 0, 0, 0], ["Se", "3a", 0, 0, 0.4223], ["S", "3a", 0, 0, 0.2534]], "relaxed_in": "r²SCAN+rVV10", "starting_structure": "a calculated one from the Open Quantum Materials Database"}, "values": {"r²SCAN_gap_without_the_coupling_eV": 0.95, "r²SCAN_gap_with_the_coupling_eV": 0.93, "valence_top_at": "zone-boundary point k = (0, 0, 1.5)", "conduction_bottom_at": "near k = (0.19, 0.19, 0)", "valence_spin_splitting_meV": 0, "valence_spin_splitting_coefficient_α_eV_Å": "under 0.05", "conduction_spin_splitting_meV": 32}, "measured": ["Measured on MoSSe (P3m1): band gap 1.96 eV (film, 1 layer, 13 K, scanning tunnelling spectroscopy).", "Measured on MoSSe (P3m1): optical gap 1.68 eV (film, 1 layer, photoluminescence).", "Measured on MoSeS (P3m1): optical gap 1.78 eV (film, 1 layer, 0 K, photoluminescence of the neutral exciton)."], "ground_state": {"method": "r²SCAN+rVV10", "program": "dft", "energy_above_hull_meV_per_atom": 7, "magnetic_order": "none"}, "notes_on_the_results": {"notes": ["Without the coupling, neither edge is a threefold level that lies clear of the other bands, so no split-off energy is given.", "Spins at the valence edge: the band's two branches lie within 1 meV of each other. Near the zone-boundary point k = (0, 0, 1.5) they have no splitting that is linear in k, or one with a coefficient under 0.05 eV Å.", "Spins at the conduction edge: the band's two branches lie 32 meV apart. The edge is a valley away from the k-points at which time reversal makes them meet, so it has no linear coefficient.", "The remaining notes are on the crystal's structure and ground state.", "At its size, the gap in r²SCAN+rVV10 is typically 20 to 40% too narrow, by our tests, and can be under half the real one."]}, "run_times": {"this_property": ["r²SCAN single point, 2 runs (3 atoms): 4 s (196 k-points) and 4 s (722 k-points) on 4 vCPUs (AMD EPYC).", "r²SCAN single point with band energies, 2 runs (3 atoms, 196 k-points): 3 s (bands at 37 k-points) and 5 s (bands at 151 k-points) on 4 vCPUs (AMD EPYC).", "r²SCAN+SOC single point with band energies (3 atoms, 196 k-points, with a search for the band edges over many further k-points): 9 s on 4 vCPUs (AMD EPYC).", "Together these used 1.7 vCPU-minutes."]}}